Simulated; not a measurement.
{"formula": "ZnFe2(AsO4)2(OH)2", "space_group": "P2_1/c", "property": "magnetic ordering temperature, exchange couplings and magnons", "method": {"name": "r²SCAN+U (U = 2.5 eV on Fe) fit to collinear orders' energies, with a classical Monte Carlo", "program": "The DFT code and UppASD 6.0.2", "known_error": "On oxides and fluorides with a U it was mostly too low, and came within a quarter of the measured ordering temperature for 7 of 9 in our first test but only 1 of 11 in a second, where it gave 0.1 to 2 times the measured one, and it was far too high for a ferromagnetic iodide."}, "notes": ["The couplings are from the energies of collinear orders, with the relaxed crystal held. 27 runs were made, in cells of up to 68 atoms. The k-meshes have 16 to 36 points.", "The magnons are from linear spin-wave theory without anisotropy.", "The Curie–Weiss temperature is much rougher than an ordering temperature, and can have the wrong sign where couplings compete.", "A coupling's neighbours are the number of such pairs that an atom of its first site has, on average.", "With the same couplings, quantum spins S would have mean-field and Curie–Weiss temperatures (S + 1)/S times as large as these classical ones.", "With a U the couplings and magnons may still be too strong. Classical spins order too low, which can hide that in the temperature.", "The remaining notes are on the crystal's structure and ground state.", "In our tests on oxides, the gap in r²SCAN with a U missed measured ones by 0.5 eV on average, and was about as often too wide as too narrow.", "r²SCAN+U can choose the wrong magnetic order, or give one to a crystal that really has none."], "caution": "Some of these results are doubtful; see the notes after them.", "values": {"neel_temperature_K": 68, "mean_field_temperature_K": 155, "curie_weiss_temperature_K": -194, "model_keeps_the_order": true, "magnon_bandwidth_meV": 17, "fastest_magnon_speed_km_per_s": 8.3, "slowest_magnon_speed_km_per_s": 0.88, "mean_spins_with_what_they_induce_μB": {"Fe": 5.0}, "chief_couplings": [{"pair": "Fe–Fe", "distance_Å": 3.84, "neighbours": 2, "spins": "opposed", "J_meV": -15.8}, {"pair": "Fe–Fe", "distance_Å": 5.15, "neighbours": 1, "spins": "parallel", "J_meV": -3.0}, {"pair": "Fe–Fe", "distance_Å": 5.2, "neighbours": 2, "spins": "parallel", "J_meV": -0.6}, {"pair": "Fe–Fe", "distance_Å": 5.27, "neighbours": 1, "spins": "opposed", "J_meV": -0.22}, {"pair": "Fe–Fe", "distance_Å": 5.34, "neighbours": 2, "spins": "opposed", "J_meV": -0.9}, {"pair": "Fe–Fe", "distance_Å": 5.38, "neighbours": 1, "spins": "opposed", "J_meV": -2.7}, {"pair": "Fe–Fe", "distance_Å": 5.76, "neighbours": 1, "spins": "parallel", "J_meV": -0.09}, {"pair": "Fe–Fe", "distance_Å": 6.67, "neighbours": 2, "spins": "opposed", "J_meV": -4.3}, {"pair": "Fe–Fe", "distance_Å": 7.31, "neighbours": 1, "spins": "parallel", "J_meV": -0.02}, {"pair": "Fe–Fe", "distance_Å": 7.37, "neighbours": 2, "spins": "opposed", "J_meV": -0.03}, {"pair": "Fe–Fe", "distance_Å": 7.39, "neighbours": 1, "spins": "opposed", "J_meV": -0.08}, {"pair": "Fe–Fe", "distance_Å": 7.44, "neighbours": 2, "spins": "parallel", "J_meV": -0.1}, {"pair": "Fe–Fe", "distance_Å": 7.47, "neighbours": 1, "spins": "opposed", "J_meV": -0.04}, {"pair": "Fe–Fe", "distance_Å": 7.65, "neighbours": 2, "spins": "parallel", "J_meV": -0.25}, {"pair": "Fe–Fe", "distance_Å": 7.65, "neighbours": 2, "spins": "parallel", "J_meV": -0.03}, {"pair": "Fe–Fe", "distance_Å": 7.75, "neighbours": 1, "spins": "parallel", "J_meV": -0.05}]}, "structure": {"cell": {"a": 6.67, "b": 7.648, "c": 9.798, "beta": 131.22}, "sites": [["Zn", "2a", 0, 0, 0], ["Fe", "4e", 0.4664, 0.1351, 0.738], ["H", "4e", 0.3834, 0.1227, 0.0417], ["As", "4e", 0.1064, 0.6244, 0.8652], ["O", "4e", 0.2062, 0.6158, 0.7453], ["O", "4e", 0.2123, 0.0561, 0.4925], ["O", "4e", 0.2293, 0.1346, 0.7893], ["O", "4e", 0.2236, 0.6911, 0.4917], ["O", "4e", 0.3868, 0.1167, 0.1431]], "relaxed_in": "r²SCAN+U (U = 2.5 eV on Fe)", "starting_structure": "a measured one from the Crystallography Open Database"}, "ground_state": {"method": "r²SCAN+U", "program": "dft", "energy_above_hull_meV_per_atom": 0, "magnetic_order": "antiferromagnetic"}, "notes_on_the_results": {"notes": ["They are fitted to E = −Σ J e·e over pairs of unit vectors, so a positive J favours parallel spins. There are 16 couplings, out to 7.7 Å, which take in those of longer bonds. The fit misses the energies by 0.01 meV per spin, where those energies span 45 meV per spin.", "All of one atom's couplings add up to: Fe +40.0 meV. In such a sum each counts as positive where it favours this order. In the model, parallel spins lie 45 meV per spin above this order, with the structure held.", "In the model this order is stable against every small turn, so no spiral, canting or other order lies lower.", "In one direction its order has next to no stiffness, since its layers or chains are hardly coupled or since couplings cancel, and a lone layer or chain of such spins never quite orders. So the Monte Carlo's figure is only an estimate: the temperature at which the order spreads across the finite sample that was simulated, or across one of its layers. Whether and where the real crystal orders would depend on its anisotropy and on quantum fluctuations, which are left out."]}, "run_times": {"this_property": ["r²SCAN+U single point, 27 runs (spin-polarised): from 16 s (34 atoms, 36 k-points) to 44 s (68 atoms, 18 k-points) on 16 vCPUs, summing to 12 min.", "UppASD, classical Heisenberg Monte Carlo temperature scan with the model's ground state and spin waves (8 spins and 96 couplings per cell, supercells of some thousands of spins): 33 s on 16 vCPUs (Intel Xeon).", "Together these used 3.3 vCPU-hours."]}}